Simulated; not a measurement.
{"formula": "Ni6Zn5Sn", "space_group": "Cmmm", "property": "relaxed structure and formation energy", "method": {"name": "r²SCAN", "program": "dft", "known_error": "On alloys and other crystals with few anions or none in our tests, it missed measured formation enthalpies by 0.05 eV per atom and volumes by 1.5% on average. Its competing phases and elements may have used any of our builds. Put on one zero, their energies agreed within 0.13 meV per atom in nine of ten, but about one magnetic run in fifty ended in another state."}, "notes": ["A learned potential took the relaxation's first steps, and DFT finished it. No distortion of lower symmetry was looked for, except any that an order of spins or orbitals brings, so the crystal may be unstable against one.", "The values with spin–orbit coupling rest on a further run, with no atom moved. All the others leave it out.", "The hull is built from a list of measured and predicted phases of these elements, in the same method. Most of those were relaxed by a learned potential and then loosely by DFT, which in a few left the potential's cell as it was.", "In our tests the cohesive energies of 22 transition metals missed by 0.4 eV per atom on average, and a compound carries its elements' errors in proportion.", "The states at the Fermi level are averaged over about 0.1 eV.", "A label such as Ni1 counts that element's sites, in the structure's order.", "The formation energy is relative to ferromagnetic fcc Ni, hcp Zn and grey Sn.", "Our list of phases has no other structure of this formula, so none was compared.", "r²SCAN puts grey tin, the reference for Sn, about 0.1 eV per atom too far below white tin, the metal (against the real difference in Mehl et al., arXiv:2010.07168). So a metal's formation energy can be about 0.1 eV too high for each Sn atom, as our fit to measured intermetallics also finds, with a wide scatter. That changes its energy above the hull only where elemental Sn is a competing phase."], "values": {"formation_energy_eV_per_atom": -0.212, "energy_above_hull_meV_per_atom": 35, "cohesive_energy_eV_per_atom": 3.42, "band_gap_eV": 0.0, "states_at_fermi_level_per_eV_per_atom": 0.38, "unenhanced_sommerfeld_coefficient_mJ_per_K2_per_mol_of_atoms": 0.91, "density_g_per_cm3": 9.05, "volume_Å3_per_atom": 12.2, "magnetic_order": "none", "formation_energy_with_spin_orbit_eV_per_atom": -0.212, "band_gap_with_spin_orbit_eV": 0.0, "states_at_fermi_level_with_spin_orbit_per_eV_per_atom": 0.39, "dimensions_of_bonding": 3, "is_polar": false, "nearest_neighbours_Å": {"Ni–Zn": 2.48, "Ni–Sn": 2.58}, "neighbours": {"Ni1": "6 Zn (4 at 2.48 and 2 at 2.65 Å), 2 Sn at 2.58 Å and 4 Ni at 2.74 Å", "Ni2": "7 Zn at 2.48 to 2.57 Å, 1 Sn at 2.59 Å and 4 Ni (2 at 2.69 and 2 at 2.74 Å) [cuboctahedron]", "Zn1": "8 Ni (4 at 2.48 and 4 at 2.51 Å) and 4 Zn at 2.72 Å [cuboctahedron]", "Zn2": "8 Ni (4 at 2.48 and 4 at 2.49 Å) and 4 Zn at 2.72 Å [cuboctahedron]", "Zn3": "8 Ni (2 at 2.49, 4 at 2.57 and 2 at 2.65 Å), 2 Zn at 2.60 Å and 2 Sn at 2.79 Å [cuboctahedron]", "Sn": "8 Ni (4 at 2.58 and 4 at 2.59 Å) and 4 Zn at 2.79 Å [cuboctahedron]"}, "shortest_distances_of_other_pairs_Å": {"Sn–Sn": 3.85}, "lowest_mixture_of_other_formulas": [{"formula": "NiZn", "space_group": "P4/mmm", "share_of_atoms": 0.804, "formation_energy_eV_per_atom": -0.254, "structure_is_from": "the Materials Project"}, {"formula": "Ni6Sn5", "space_group": "C2/c", "share_of_atoms": 0.162, "formation_energy_eV_per_atom": -0.226, "structure_is_from": "our own calculations"}, {"formula": "Ni2Zn3Sn2", "space_group": "P6_3/mmc", "share_of_atoms": 0.034, "formation_energy_eV_per_atom": -0.192, "structure_is_by_analogy": true}], "energy_above_that_mixture_meV_per_atom": 35}, "structure": {"cell": {"a": 3.849, "b": 11.555, "c": 6.587}, "sites": [["Ni", "4k", 0, 0, 0.2385], ["Ni", "8n", 0, 0.3315, 0.2408], ["Zn", "2b", 0.5, 0, 0], ["Zn", "4i", 0, 0.1666, 0], ["Zn", "4j", 0, 0.1745, 0.5], ["Sn", "2c", 0.5, 0, 0.5]], "relaxed_in": "r²SCAN", "before_relaxation": {"source": "a calculated one from the Alexandria database", "space_group": "Cmmm", "cell": {"a": 3.876, "b": 11.662, "c": 6.763}, "sites": [["Ni", "4k", 0, 0, 0.2399], ["Ni", "8n", 0, 0.3314, 0.2419], ["Zn", "2b", 0.5, 0, 0], ["Zn", "4i", 0, 0.1663, 0], ["Zn", "4j", 0, 0.1745, 0.5], ["Sn", "2c", 0.5, 0, 0.5]]}}, "notes_on_the_results": {"notes": ["The relaxed crystal is itself among the listed phases, one from Alexandria.", "No lower state came from starting with parallel spins."]}, "run_times": {"relaxation_and_ground_state": ["The learned potential PET-OMat, first guess at the structure, which DFT may not use (12 atoms): 8 s on 4 vCPUs (AMD EPYC).", "r²SCAN single point, 5 runs (12 atoms): from 14 s (216 k-points, light settings) to 41 s (600 k-points) on 4 vCPUs (AMD EPYC), summing to 2.0 min.", "r²SCAN relaxation (12 atoms, 240 k-points, 6 steps): 11 s on 16 vCPUs (AMD EPYC).", "r²SCAN single point with band energies (12 atoms, 300 k-points, bands at 244 k-points): 15 s on 16 vCPUs (AMD EPYC).", "r²SCAN single point with density of states (12 atoms, 144 k-points, 1,152-point k-mesh for the density of states): 12 s on 16 vCPUs (AMD EPYC).", "r²SCAN+SOC single point with density of states (12 atoms, 144 k-points, 1,152-point k-mesh for the density of states): 35 s on 16 vCPUs (AMD EPYC).", "Together these used 28 vCPU-minutes."]}}